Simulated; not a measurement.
{"series": "Rh(hfac)(CO)* → Rh(CO)* + hfac* (hfac is hexafluoroacetylacetonate, C5HO2F6), on the clean faces of conductors", "what_changes": "the face", "about": "These values are gathered from the members' own records, and the series may have further members that aren't given here. A pair of members is compared in the methods that have both. The methods disagree on it if two put it in opposite orders, each by more than any stated margin, and it's otherwise too close to tell if one is within that margin. Signs are counted likewise. A percentage is null where the mean size is within the margin. Agreement between methods doesn't show that they're right.", "quantities": [{"quantity": "the reaction's energy, in eV", "methods_and_checks": ["Plane-wave PAW DFT. rev-vdW-DF2 made the structures and vibrations, from starts that learned potentials proposed, and r²SCAN+rVV10, optB88-vdW and RPBE are single points on those structures. optB88-vdW is close kin to rev-vdW-DF2, so their agreement shows little, and RPBE has no dispersion, so it binds large fragments too weakly. A star marks what is adsorbed. Each fragment is alone in its cell on a clean face, where a film that grows is crowded and rough. Energies are electronic, with no zero-point energy unless they say so. Against 9 binding energies of H, O and small molecules on Ru, Rh and Ir, derived from measurements, the mean absolute error was 0.33 eV (29% of the mean size) in rev-vdW-DF2, 0.49 (43%) in r²SCAN+rVV10, 0.33 (29%) in optB88-vdW and 0.29 (25%) in RPBE. In rev-vdW-DF2, all of them were too strong. RPBE's error is mostly that of NH₃ and two alkanes, which it binds too weakly or not at all. In rev-vdW-DF2, 7 differences between them of over 0.2 eV (0.61 on average) were 25% off, and 100% had the right sign. So rev-vdW-DF2 missed our pass mark (0.2 eV and 25%, with differences under 50% off and 85% right in sign). Trends between faces are barely tested. No measured case had a halogen, a precursor or a large ligand, or was on Mo or a compound. In all 26 whole reactions that were checked against tabulated enthalpies (of metal halides, carbonyls and RuO₄), all four methods put the way from the gaseous precursor to the film too far uphill, by a mean 1.6 to 1.9 eV a molecule (47% to 57% of the mean size). Their spread doesn't show this error, and how it's shared among the steps is unknown."], "members": [{"member": "Rh(100)", "rev-vdW-DF2": 0.32, "r²SCAN+rVV10": 0.34, "optB88-vdW": 0.35, "RPBE": 0.27}, {"member": "Rh(111)", "rev-vdW-DF2": 0.21, "r²SCAN+rVV10": 0.14, "optB88-vdW": 0.28, "RPBE": 0.25}, {"member": "Rh(211)", "rev-vdW-DF2": -0.12, "r²SCAN+rVV10": -0.24, "optB88-vdW": 0.01, "RPBE": 0.34}], "agreement": {"margin": 0.05, "all methods but RPBE": {"on_each_member's_sign": {"agree": 2, "disagree": 0, "too_close_to_tell": 1}, "on_each_pair's_order": {"agree": 3, "disagree": 0}}, "all methods": {"on_each_member's_sign": {"agree": 2, "disagree": 1}, "on_each_pair's_order": {"agree": 0, "disagree": 2, "too_close_to_tell": 1}}, "r²SCAN+rVV10 against rev-vdW-DF2": {"on_each_member's_sign": {"agree": 3, "disagree": 0}, "on_each_pair's_order": {"agree": 3, "disagree": 0}, "mean_difference": -0.0567, "mean_absolute_difference_as_percent_of_the_mean_size": 32.3, "mean_absolute_difference_in_changes_between_members_as_percent_of_their_mean_size": 31.8}, "optB88-vdW against rev-vdW-DF2": {"on_each_member's_sign": {"agree": 2, "disagree": 0, "too_close_to_tell": 1}, "on_each_pair's_order": {"agree": 3, "disagree": 0}, "mean_difference": 0.0767, "mean_absolute_difference_as_percent_of_the_mean_size": 35.4, "mean_absolute_difference_in_changes_between_members_as_percent_of_their_mean_size": 22.7}, "RPBE against rev-vdW-DF2": {"on_each_member's_sign": {"agree": 2, "disagree": 1}, "on_each_pair's_order": {"agree": 0, "disagree": 2, "too_close_to_tell": 1}, "mean_difference": 0.15, "mean_absolute_difference_as_percent_of_the_mean_size": 84.6, "mean_absolute_difference_in_changes_between_members_as_percent_of_their_mean_size": 115.9}}}, {"quantity": "the barrier, as the rise from the reactants to the highest of them, the top and the products, in eV", "methods_and_checks": ["Plane-wave PAW DFT. rev-vdW-DF2 made the structures and vibrations, from starts that learned potentials proposed, and r²SCAN+rVV10, optB88-vdW and RPBE are single points on those structures. optB88-vdW is close kin to rev-vdW-DF2, so their agreement shows little, and RPBE has no dispersion, so it binds large fragments too weakly. A star marks what is adsorbed. Each fragment is alone in its cell on a clean face, where a film that grows is crowded and rough. Energies are electronic, with no zero-point energy unless they say so. Against 15 barriers of small molecules on Ru, Rh, Ir and NiAl, derived from measurements (three are those of functionals that match molecular beams, one of them RPBE), the mean absolute error was 0.41 eV (46% of the mean size) in rev-vdW-DF2, 0.50 (55%) in r²SCAN+rVV10, 0.35 (39%) in optB88-vdW and 0.16 (18%) in RPBE. On average rev-vdW-DF2 put the 7 from the gas 0.56 eV (77%) too low, the 5 splittings on the surface 0.29 eV (31%) too low and the 3 recombinations 0.28 eV (22%) too high. In rev-vdW-DF2, 29 differences between them of over 0.2 eV (0.87 on average) were 58% off, and 86% had the right sign. So rev-vdW-DF2 missed our pass mark (0.2 eV and 25%, with differences under 50% off and 85% right in sign). RPBE met it. Trends between faces are barely tested. No measured case had a halogen, a precursor or a large ligand, or was on Mo or a silicide. In all 26 whole reactions that were checked against tabulated enthalpies (of metal halides, carbonyls and RuO₄), all four methods put the way from the gaseous precursor to the film too far uphill, by a mean 1.6 to 1.9 eV a molecule (47% to 57% of the mean size). Their spread doesn't show this error, and how it's shared among the steps is unknown."], "members": [{"member": "Rh(100)", "rev-vdW-DF2": 1.2, "r²SCAN+rVV10": 1.27, "optB88-vdW": 1.17, "RPBE": 1.03}, {"member": "Rh(111)", "r²SCAN+rVV10": 0.6, "optB88-vdW": 0.72, "RPBE": 0.81}, {"member": "Rh(211)", "rev-vdW-DF2": 0.83, "r²SCAN+rVV10": 0.79, "optB88-vdW": 0.84, "RPBE": 1.09}]}]}